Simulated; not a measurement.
{"formula": "FeS", "space_group": "P4/nmm", "property": "vacancy", "of": {"defect": "Fe vacancy", "charge": 0}, "method": {"name": "r²SCAN+rVV10 supercell, relaxed in a fixed cell", "program": "dft", "known_error": "In 25 pure metals the vacancy's energy was 0.3 eV from the measured one on average and up to 1.1 eV off, and five vacancies other than O's in compounds with a gap were 0.2 to 1.1 eV too low; no alloy or metallic compound was checked, and of magnetic compounds only two oxides, whose O vacancies were 0.3 and 0.9 eV too high."}, "notes": ["It is in an antiferromagnetic supercell of 64 atoms that repeats every 11.0 Å.", "In the compound the chemical potential of Fe is at most its element's, and wherever it is lower, the vacancy costs less by as much.", "This functional tends to spread holes that may really be localised, with a distortion and a deep level, and no starting structure was made to localise a single one.", "Only the neutral defect was calculated, though in a crystal with a gap a charged one may cost less.", "The remaining notes are on the crystal's structure and ground state.", "In square sheets of Fe in tetrahedra, r²SCAN gives moments that are too large, and often a gap. Real crystals with such sheets are mostly metals, with smaller moments or, as in FeSe and LiFeAs, no magnetic order.", "r²SCAN+rVV10 can choose the wrong magnetic order, or give one to a crystal that really has none."], "caution": "The crystal's structure or ground state is in some doubt; see the notes after the results.", "values": {"formation_energy_with_its_atom_put_in_its_element_eV": 0.69, "the_same_with_no_atom_moved_eV": 0.9, "element_as": "ferromagnetic bcc Fe (space group Im-3m)", "change_of_net_moment_muB": null}, "structure": {"origin_choice": 2, "cell": {"a": 3.824, "c": 5.024}, "sites": [["Fe", "2a", 0.75, 0.25, 0], ["S", "2c", 0.25, 0.25, 0.2506]], "relaxed_in": "r²SCAN+rVV10", "starting_structure": "a measured one from the Crystallography Open Database"}, "ground_state": {"method": "r²SCAN+rVV10", "program": "dft", "energy_above_hull_meV_per_atom": 0, "magnetic_order": "antiferromagnetic"}, "notes_on_the_results": {"notes": ["Relaxing moves the nearest atoms: 4 S by 0.06 Å outwards; 2 Fe by 0.10 Å inwards.", "It has a net moment of 3.79 μB. This cell's electrons don't divide between the spins in whole numbers, as a lone defect's would, so its moment is unsure. The crystal's gap in r²SCAN+rVV10 is 0.55 eV, and the vacancy leaves 1.0 holes in the valence band or near it.", "A learned potential (PET-OMat) gave DFT its first guess, and found no other low minimum by pushing the atoms around this vacancy. Four further starting structures for DFT had a new bond between two of the vacancy's anions, or one anion moved into the empty site. Those gave no clearly lower form.", "The remaining notes are on the crystal's structure and ground state.", "Its volume ends 8% larger than in the measured structure from which it began, which is beyond the usual error.", "Only estimates put some other structures of this formula higher, so one may still be lower. They rest partly on stored DFT results in the DFT code's r²SCAN, shifted by a fit to the scale of the DFT code's r²SCAN+rVV10, and partly on structures that a learned potential relaxed, and DFT didn't.", "In its magnetic order, a distortion strains the crystal by up to 2.0%, which is averaged out in the structure that is given."]}, "run_times": {"this_property": ["The learned potential PET-OMat, relaxations of a supercell with a vacancy (63 atoms, 1 defect position): 37 s on 16 vCPUs (AMD EPYC).", "r²SCAN+rVV10 relaxation in a fixed cell, 6 runs (2×2×2 k-mesh, spin-polarised): from 34 s (64 atoms, 4 steps) to 2.4 min (63 atoms, 16 steps) on 16 vCPUs (AMD EPYC), summing to 8.3 min.", "r²SCAN+rVV10 single point, 7 runs (63 atoms, spin-polarised): from 26 s (2×2×2 k-mesh) to 61 s (32 k-points) on 16 vCPUs (AMD EPYC), summing to 4.0 min.", "r²SCAN+rVV10 single point, 2 runs (8 atoms, spin-polarised): 14 s (256 k-points) and 18 s (64 k-points) on 4 vCPUs (AMD EPYC).", "Together these used 3.5 vCPU-hours.", "Its runs, timed or not, include those on the perfect crystal, but not any shared ones behind its element's energy."]}}